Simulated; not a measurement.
{"formula": "Sc2RuInC", "space_group": "P4/mmm", "property": "relaxed structure and formation energy", "method": {"name": "r²SCAN", "program": "dft", "known_error": "On alloys and other crystals with few anions or none in our tests, it missed measured formation enthalpies by 0.05 eV per atom and volumes by 1.5% on average. Its competing phases and elements may have used any of our builds. Put on one zero, their energies agreed within 0.13 meV per atom in nine of ten, but about one magnetic run in fifty ended in another state."}, "notes": ["A learned potential took the relaxation's first steps, and DFT finished it. No distortion of lower symmetry was looked for, except any that an order of spins or orbitals brings, so the crystal may be unstable against one.", "The hull is built from a list of measured and predicted phases of these elements, in the same method. Most of those were relaxed by a learned potential and then loosely by DFT, which in a few left the potential's cell as it was.", "In our tests the cohesive energies of 22 transition metals missed by 0.4 eV per atom on average, and a compound carries its elements' errors in proportion.", "The states at the Fermi level are averaged over about 0.1 eV.", "Our list of phases has no other structure of this formula, so none was compared."], "values": {"formation_energy_eV_per_atom": -0.581, "energy_above_hull_meV_per_atom": 12, "cohesive_energy_eV_per_atom": 5.45, "band_gap_eV": 0.0, "states_at_fermi_level_per_eV_per_atom": 0.52, "unenhanced_sommerfeld_coefficient_mJ_per_K2_per_mol_of_atoms": 1.22, "density_g_per_cm3": 6.35, "volume_Å3_per_atom": 16.63, "magnetic_order": "none", "dimensions_of_bonding": 3, "is_polar": false, "nearest_neighbours_Å": {"Ru–C": 1.98, "Sc–C": 2.29, "Sc–In": 3.03}, "neighbours": {"Sc": "2 C at 2.29 Å (180° apart), 4 Ru at 3.03 Å, 4 In at 3.03 Å and 4 Sc at 3.24 Å", "Ru": "2 C at 1.98 Å (180° apart), 8 Sc at 3.03 Å and 4 In at 3.24 Å", "In": "8 Sc at 3.03 Å and 4 Ru at 3.24 Å [cuboctahedron]", "C": "2 Ru at 1.98 Å (180° apart) and 4 Sc at 2.29 Å [CRu₂Sc₄ octahedron]"}, "shortest_distances_of_other_pairs_Å": {"Ru–Ru": 3.95, "In–In": 3.95}, "lowest_mixture_of_other_formulas": [{"formula": "Sc3Ru2In", "space_group": "P4/mmm", "share_of_atoms": 0.364, "formation_energy_eV_per_atom": -0.643, "structure_is_from": "OQMD"}, {"formula": "Sc3RuC4", "space_group": "C2/m", "share_of_atoms": 0.339, "formation_energy_eV_per_atom": -0.589, "structure_is_from": "the Materials Project"}, {"formula": "Sc3InC", "space_group": "Pm-3m", "share_of_atoms": 0.151, "formation_energy_eV_per_atom": -0.812, "structure_is_from": "the Materials Project"}, {"formula": "RuIn3", "space_group": "P4_2/mnm", "share_of_atoms": 0.145, "formation_energy_eV_per_atom": -0.243, "structure_is_from": "the Materials Project"}], "energy_above_that_mixture_meV_per_atom": 12}, "structure": {"cell": {"a": 4.587, "c": 3.951}, "sites": [["Sc", "2e", 0, 0.5, 0.5], ["Ru", "1a", 0, 0, 0], ["In", "1c", 0.5, 0.5, 0], ["C", "1b", 0, 0, 0.5]], "relaxed_in": "r²SCAN", "before_relaxation": {"source": "a calculated one from the Alexandria database", "space_group": "P4/mmm", "cell": {"a": 4.613, "c": 3.969}, "sites": [["Sc", "2e", 0, 0.5, 0.5], ["Ru", "1a", 0, 0, 0], ["In", "1c", 0.5, 0.5, 0], ["C", "1b", 0, 0, 0.5]]}}, "notes_on_the_results": {"notes": ["The formation energy is relative to hcp Sc (ferromagnetic in r²SCAN, unlike the real metal; the moments lower that metal by about 40 meV per Sc atom), hcp Ru, tetragonal In and graphite.", "The relaxed crystal is itself among the listed phases, one from Alexandria.", "No lower state came from starting with parallel or opposed spins."]}, "run_times": {"relaxation_and_ground_state": ["The learned potential PET-MAD, first guess at the structure, which DFT may not use (5 atoms): 10 s on 4 vCPUs (AMD EPYC).", "r²SCAN single point, 11 runs: from 6 s (5 atoms, 384 k-points, light settings) to 20 s (10 atoms, 192 k-points, spin-polarised, light settings) on 4 vCPUs (AMD EPYC), summing to 2.3 min.", "r²SCAN relaxation (5 atoms, 432 k-points, 5 steps): 12 s on 4 vCPUs (AMD EPYC).", "r²SCAN single point with band energies (5 atoms, 504 k-points, bands at 249 k-points): 11 s on 4 vCPUs (AMD EPYC).", "Together these used 11 vCPU-minutes."]}}